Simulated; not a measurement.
{"formula": "Yb2(SeO4)3", "space_group": "P2_1/c", "property": "Bader charges", "method": {"name": "r²SCAN, with Bader's analysis of the density", "program": "our DFT code", "known_error": "In our tests on over 100 crystals, our DFT code's and VASP's mean charges of an element differed by 0.01 e in the median, and by about 0.3 e at most, in perchlorates, where our DFT code's match a calculation with all the electrons."}, "notes": ["A Bader charge is not an oxidation state: in a salt it's usually smaller, and in an alloy it also counts how the atoms share the space.", "Our own script averages the atoms' charges, and gives any maximum of the density on a bond between two like atoms of a non-metal or metalloid to those atoms.", "The values leave out spin–orbit coupling.", "The remaining notes are on the crystal's structure and ground state.", "r²SCAN binds trivalent Yb too weakly, by about 0.6 eV for each Yb atom beyond its usual error, and divalent YbCl₂ by 0.4, in our tests against measurement. It also puts Yb's filled 4f levels too high, which narrows the gap of a compound of divalent Yb or closes it.", "Beside the open 4f shell of trivalent Ce, Eu or Yb, the gap in r²SCAN usually opens at the 4f levels, and was 4 to 8 times too narrow in our tests on five oxides.", "With spin–orbit coupling a gap in r²SCAN is usually too narrow, so it needn't be nearer the real one than the gap without.", "r²SCAN can choose the wrong magnetic order, or give one to a crystal that really has none."], "caution": "The crystal's structure or ground state is in some doubt; see the notes after the results.", "values": {"mean_charges_e": {"Yb": 2.31, "Se": 3.09, "O": -1.16}, "mean_basin_volumes_Å3": {"Yb": 12.5, "Se": 8.2, "O": 18.1}}, "structure": {"cell": {"a": 9.26, "b": 9.548, "c": 15.748, "beta": 124.87}, "sites": [["Yb", "4e", 0.1324, 0.0317, 0.3848], ["Yb", "4e", 0.3681, 0.0327, 0.1158], ["Se", "4e", 0.0389, 0.747, 0.5057], ["Se", "4e", 0.245, 0.124, 0.848], ["Se", "4e", 0.4663, 0.6184, 0.8568], ["O", "4e", 0.0169, 0.6282, 0.9281], ["O", "4e", 0.0296, 0.6895, 0.0992], ["O", "4e", 0.065, 0.031, 0.7775], ["O", "4e", 0.1203, 0.1348, 0.0637], ["O", "4e", 0.2017, 0.2087, 0.3254], ["O", "4e", 0.2283, 0.6693, 0.5551], ["O", "4e", 0.3337, 0.0906, 0.9704], ["O", "4e", 0.3362, 0.6052, 0.8958], ["O", "4e", 0.3305, 0.0803, 0.5486], ["O", "4e", 0.3846, 0.084, 0.8199], ["O", "4e", 0.3996, 0.5076, 0.7623], ["O", "4e", 0.4614, 0.7218, 0.3177]], "relaxed_in": "r²SCAN", "starting_structure": "a calculated one from the Materials Project"}, "ground_state": {"method": "r²SCAN", "program": "our DFT code", "energy_above_hull_meV_per_atom": 0, "magnetic_order": "ferromagnetic", "kind_of_order_is_decided_in_this_method": false}, "notes_on_the_results": {"notes": ["The basins leave out 6% of the cell, where the density is under 0.001 electrons per bohr³.", "The remaining notes are on the crystal's structure and ground state.", "The magnetic order is undecided, since the lowest states are too close to rank with confidence.", "The ground state's band edges weren't searched for again with spin–orbit coupling, so its gap with that may be too wide."]}, "run_times": {"this_property": ["Our DFT code, r²SCAN single point with Bader charges, with its SCF unconverged (68 atoms, 36 k-points, spin-polarised): 21 min on 16 vCPUs (Intel Xeon).", "Our DFT code, r²SCAN single point with Bader charges (68 atoms, 36 k-points, spin-polarised): 22 min on 32 vCPUs (Intel Xeon).", "Together these used 18 vCPU-hours."]}}